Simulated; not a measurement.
{"property": "core-level binding energies and their shifts (XPS)", "surface": "bare monoclinic HfO₂(001)", "species": "TiCl4 (titanium tetrachloride), after a reaction on the surface. It is split into Cl3Ti (bonded to the surface's Hf and O) and Cl (bonded to the surface's Hf). Within the adsorbate 1 Ti–Cl bond opened. Within the slab 1 Hf–O bond opened and 1 Hf–O bond formed.", "structure_from": "r²SCAN+rVV10 in our DFT code relaxed it, after a search with a learned potential. That search was for the whole adsorbate and met this product on the way, so other products may lie lower, and the barrier to it wasn't calculated. In that functional it lies at -4.24 eV from the clean slab and the free adsorbate.", "series": ["Core levels of the products of the adsorption of the compounds MCl4 on bare monoclinic HfO₂(001), changing the central atom M", "Core levels of the products of the adsorption of TiCl4 on bare HfO₂, changing its form and face", "Core levels of the products of the adsorption of TiCl4 on monoclinic HfO₂(001), changing how the surface is ended"], "slab": "The slab was cut from the bulk crystal, with 4 trilayers, of which the lowest is held. Its back is bare and relaxed. Here its cell has 64 O, 32 Hf, Ti and 4 Cl in all, on 1.06 nm², which makes 0.95 of the added species per nm². The clean face is metastable, as a rearranged form of a slab of 96 atoms lies about 0.4 eV lower in r²SCAN+rVV10.", "definition": "A binding energy is the energy that takes one electron out of that atom's core shell, with the other electrons relaxed and the nuclei held, as in the main line of an X-ray photoelectron spectrum (XPS). It counts from the clean face's vacuum level, with the substrate's own lines held where they are on the clean face, as spectra are aligned in practice. A measured spectrum counts from the sample's Fermi level, and so lies several eV lower, so it's the distances between the lines here, the substrate's included, that compare with one. A shift is this line less the other, so that a positive one is a higher binding energy. Its initial-state part is the change in the depth of the shell's Kohn–Sham level without a hole, and its final-state part is the rest, which is negative where the hole is better screened. Satellites, multiplets and vibrations are left out.", "method": "Plane-wave PAW DFT in VASP 6.6.1, in r²SCAN, HSE06 and PBEsol, all on that one structure, with a cutoff of 450 eV, real-space projectors, Gaussian smearing of 0.05 eV, the Γ point, and the Coulomb kernel cut off across the vacuum. The PAW files are O, Hf_sv_GW, Ti_sv and Cl_GW. Each energy is the difference of two self-consistent total energies, with and without the hole (ΔSCF). The hole is spherical and has no spin, and the rest of the core is frozen. The runs have no spin. The electron leaves the slab. Our own classical correction turns the thin slab, with a hole in every cell, into a thick solid with one hole. It treats the hole as a charge in a layered dielectric (after Komsa and Pasquarello, Phys. Rev. Lett. 110, 095505, 2013), whose permittivity is the slab's own answer to a field in r²SCAN. With a hole the bands' fillings are held, with few or no empty bands, so VASP's warnings of too few bands and of their order are expected. The energy is minimised until a step gains under 3 meV, or for at most 16 steps (twice, if those still gain over 30), in PBEsol from the ground state's orbitals, and then in each other functional from the last one's. That aims at the state which grows out of the ground state, though where the hole pulls an empty level down, electrons can drift into it. Charges are Bader's, from critic2, and count the hole's own. They're only a rough guide to a shift, since a hole makes its atom's basin swell, and the border between two atoms of one element moves easily. So a species' gain of Bader electrons overstates what the hole draws from the slab, most of all where its atom is bonded to the surface. A bond here is a distance within about 0.4 Å of the sum of two covalent radii.", "scale": "The calculation gives only differences, so each functional is made to match one measured line of each element, which no shift depends on: Ti 2p3/2 at 453.8 eV from the Fermi level in titanium (as given by the X-Ray Data Booklet), with HSE06 made to match r²SCAN on TiCl4 gas instead; Cl 2p3/2 at 207.39 eV in HCl gas (as given by Beach, 1985); Hf 4f7/2 at 14.2 eV from the Fermi level in hafnium (as given by the X-Ray Data Booklet), with HSE06 made to match r²SCAN on HfCl4 gas instead; O 1s at 539.9 eV in H2O gas (as given by Ozaki et al., 2016). ", "known_errors": "Our lab check was on OH, water and small molecules on oxides, half of them on TiO₂. r²SCAN missed 14 measured shifts between two lines of one element in one sample by 0.30 eV on average, or 11% of their mean size (HSE06 by 0.31 eV and PBEsol by 0.29 eV), and by 1.1 at most, and had the right sign in 14 of the 14 of 0.2 eV or more. It missed 4 distances between lines of unlike elements by 0.34 eV on average, or 0.16% (HSE06 by 0.26 eV and PBEsol by 0.53 eV), and by 0.5 at most. That met our own marks. It had no case like this one, with such a species on this sort of substrate, so these values' errors may be larger. A transition metal's own line in a compound is less sure: r²SCAN missed 6 measured shifts of Ti, Cr, Fe and Co between gases by 0.45 eV on average, or 18% (HSE06 by 0.30 eV). The scale of Ti and Hf is set in a metallic crystal, and carries over to other materials less well. On such scales r²SCAN's binding energies of gases were off from measurements by -0.1 to +0.1 eV for Sn, -1.2 to -0.3 eV for Ti, -1.1 to -0.3 eV for Cr, +0.3 to +0.4 eV for Fe and +0.2 to +0.9 eV for Co (at most 0.3%), and no other element was tested. A distance between such a line and another element's has that error too, and shifts between like compounds should be surer. On the molecules by which we chose the PAW files, r²SCAN's shifts differed on average from those of all-electron PySCF, whose whole core relaxes, by 0.09 eV for Ti (3%; 3 molecules; 0.10 eV in the final-state part alone), 0.09 eV for Cl (3%; 7 molecules; 0.03 eV in the final-state part alone), 0.04 eV for Hf (2%; 3 molecules; 0.25 eV in the final-state part alone) and 0.03 eV for O (2%; 8 molecules; 0.05 eV in the final-state part alone). In tests on a few insulators and semiconductors, a line moved by 0.03 eV on average and 0.16 at most with the holes twice as far apart, at the same coverage (21 holes, in PBEsol); by 0.03 eV on average and 0.10 at most with a thicker slab (9 holes, in PBEsol); by 0.01 eV on average and 0.08 at most with a finer k-mesh (15 holes, in PBEsol); by 0.03 eV on average and 0.13 at most with a cutoff of 600 eV and exact projectors (9 holes, in r²SCAN). Between our thin slabs of one compound, the distance of the substrate's own lines from each other varies by up to about 0.4 eV (0.7 in SrTiO₃). No shift of a surface species from a free molecule was checked against measurements, and such a one also has the error of the face's vacuum level. The lines are for this coverage, and include the field of the species in the other cells. In three PBEsol tests outside metals, a quarter of the coverage moved a line by 0.14 to 0.37 eV, or 14 to 27% of the species' change to the vacuum level. A line also depends on its structure: bonds 0.02 Å shorter moved one molecule's Hf 4f by 0.22 eV.", "not_calculated": "The lines of 1 further sort of atom in or beside the species.", "substrate": {"about": "Its own lines are of a hole on one atom near the clean slab's middle, which is only 5 Å under its outermost atoms, moved by their initial-state shifts to the mean of that element's atoms there.", "binding_energy_eV": {"Hf 4f7/2": {"r²SCAN": 22.11, "HSE06": 22.1, "PBEsol": 21.76}, "O 1s": {"r²SCAN": 536.05, "HSE06": 536.04, "PBEsol": 536.18}}, "standard_deviation_of_those_atoms'_levels_in_r²SCAN_eV": {"Hf": 0.02, "O": 0.19}, "electronic_permittivity_in_the_slab's_middle_in_r²SCAN": 4.2, "change_of_the_vacuum_level_from_the_clean_face's_in_r²SCAN_eV": 0.37}, "lines": [{"line": "Ti 2p3/2", "atom": "Ti1", "which_is": "Ti in Cl3Ti, bonded to 3 Cl, and to 2 O of the surface", "atoms_like_it_with_itself": 1, "bond_lengths_ang": {"Cl": [2.19, 2.32, 2.75], "surface O": [1.76, 1.82]}, "height_over_the_clean_face's_outermost_heavy_atom_ang": 1.1, "doubt": "Its energy was slow to settle, probably as electrons drifted into a level that the hole pulls down. So every functional's value may include some or all of that transfer, and a measured line may be split, or lie higher. ", "binding_energy_eV": {"r²SCAN": 463.33, "HSE06": 463.46, "PBEsol": 462.94}, "shifts": [{"from": "free TiCl4's Ti bonded to 4 Cl", "eV": {"r²SCAN": -1.63, "HSE06": -1.49, "PBEsol": -1.62}, "initial-state_part_in_r²SCAN_eV": -0.41, "final-state_part_in_r²SCAN_eV": -1.22}], "in_r²SCAN": {"bader_charge_without_and_with_the_hole_e": [2.09, 1.85], "species'_gain_of_bader_electrons_with_the_hole": 0.66, "correction_for_the_hole's_images_already_included_eV": 3.16}}, {"line": "Cl 2p3/2", "atom": "Cl2", "which_is": "Cl in Cl3Ti, bonded to Ti, and to 2 Hf of the surface", "atoms_like_it_with_itself": 1, "bond_lengths_ang": {"Ti": [2.75], "surface Hf": [2.67, 2.69]}, "height_over_the_clean_face's_outermost_heavy_atom_ang": 0.7, "binding_energy_eV": {"r²SCAN": 205.49, "HSE06": 205.56, "PBEsol": 205.44}, "shifts": [{"from": "free TiCl4's Cl bonded to Ti", "eV": {"r²SCAN": -0.53, "HSE06": -0.5, "PBEsol": -0.59}, "initial-state_part_in_r²SCAN_eV": 0.58, "final-state_part_in_r²SCAN_eV": -1.11}], "in_r²SCAN": {"bader_charge_without_and_with_the_hole_e": [-0.7, 0.01], "species'_gain_of_bader_electrons_with_the_hole": 0.21, "correction_for_the_hole's_images_already_included_eV": 3.1}}, {"line": "Cl 2p3/2", "atom": "Cl3", "which_is": "Cl, bonded to 2 Hf of the surface", "atoms_like_it_with_itself": 1, "bond_lengths_ang": {"surface Hf": [2.53, 2.66]}, "height_over_the_clean_face's_outermost_heavy_atom_ang": 1.0, "binding_energy_eV": {"r²SCAN": 203.71, "HSE06": 203.73, "PBEsol": 203.79}, "shifts": [{"from": "free TiCl4's Cl bonded to Ti", "eV": {"r²SCAN": -2.31, "HSE06": -2.34, "PBEsol": -2.24}, "initial-state_part_in_r²SCAN_eV": -1.28, "final-state_part_in_r²SCAN_eV": -1.03}], "in_r²SCAN": {"bader_charge_without_and_with_the_hole_e": [-0.66, 0.04], "species'_gain_of_bader_electrons_with_the_hole": 0.22, "correction_for_the_hole's_images_already_included_eV": 3.12}}, {"line": "Cl 2p3/2", "atom": "Cl4", "which_is": "Cl in Cl3Ti, bonded to Ti, and to Hf of the surface", "atoms_like_it_with_itself": 1, "bond_lengths_ang": {"Ti": [2.32], "surface Hf": [2.8]}, "height_over_the_clean_face's_outermost_heavy_atom_ang": 1.5, "binding_energy_eV": {"r²SCAN": 204.55, "HSE06": 204.62, "PBEsol": 204.58}, "shifts": [{"from": "free TiCl4's Cl bonded to Ti", "eV": {"r²SCAN": -1.47, "HSE06": -1.44, "PBEsol": -1.45}, "initial-state_part_in_r²SCAN_eV": -0.32, "final-state_part_in_r²SCAN_eV": -1.15}], "in_r²SCAN": {"bader_charge_without_and_with_the_hole_e": [-0.62, 0.05], "species'_gain_of_bader_electrons_with_the_hole": 0.26, "correction_for_the_hole's_images_already_included_eV": 3.23}}, {"line": "Cl 2p3/2", "atom": "Cl5", "which_is": "Cl in Cl3Ti, bonded to Ti", "atoms_like_it_with_itself": 1, "bond_lengths_ang": {"Ti": [2.19]}, "height_over_the_clean_face's_outermost_heavy_atom_ang": 2.8, "binding_energy_eV": {"r²SCAN": 204.39, "HSE06": 204.45, "PBEsol": 204.4}, "shifts": [{"from": "free TiCl4's Cl bonded to Ti", "eV": {"r²SCAN": -1.63, "HSE06": -1.61, "PBEsol": -1.63}, "initial-state_part_in_r²SCAN_eV": -0.54, "final-state_part_in_r²SCAN_eV": -1.09}], "in_r²SCAN": {"bader_charge_without_and_with_the_hole_e": [-0.51, 0.13], "species'_gain_of_bader_electrons_with_the_hole": 0.31, "correction_for_the_hole's_images_already_included_eV": 3.4}}, {"line": "Hf 4f7/2", "atom": "Hf6", "which_is": "surface Hf bonded to 5 O, and to 2 Cl of the species", "atoms_like_it_with_itself": 1, "bond_lengths_ang": {"O": [1.95, 2.04, 2.14, 2.22, 2.34], "species Cl": [2.53, 2.8]}, "height_over_the_clean_face's_outermost_heavy_atom_ang": -0.7, "binding_energy_eV": {"r²SCAN": 22.21, "HSE06": 22.2, "PBEsol": 21.84}, "shifts": [{"from": "the substrate's own line", "eV": {"r²SCAN": 0.09, "HSE06": 0.09, "PBEsol": 0.08}, "initial-state_part_in_r²SCAN_eV": 0.05, "final-state_part_in_r²SCAN_eV": 0.04}], "in_r²SCAN": {"bader_charge_without_and_with_the_hole_e": [2.59, 2.7], "correction_for_the_hole's_images_already_included_eV": 2.98}}, {"line": "O 1s", "atom": "O7", "which_is": "surface O bonded to 2 Hf, and to Ti of the species", "atoms_like_it_with_itself": 2, "bond_lengths_ang": {"Hf": [2.06, 2.24], "species Ti": [1.82]}, "height_over_the_clean_face's_outermost_heavy_atom_ang": 0.3, "binding_energy_eV": {"r²SCAN": 536.34, "HSE06": 536.39, "PBEsol": 536.46}, "shifts": [{"from": "the substrate's own line", "eV": {"r²SCAN": 0.3, "HSE06": 0.34, "PBEsol": 0.27}, "initial-state_part_in_r²SCAN_eV": 0.36, "final-state_part_in_r²SCAN_eV": -0.06}], "in_r²SCAN": {"bader_charge_without_and_with_the_hole_e": [-1.2, -0.76], "range_of_the_like_atoms'_initial-state_shifts_from_this_one_eV": [0.0, 0.17], "correction_for_the_hole's_images_already_included_eV": 3.1}}, {"line": "Hf 4f7/2", "atom": "Hf8", "which_is": "surface Hf bonded to 5 O, and to Cl of the species", "atoms_like_it_with_itself": 2, "bond_lengths_ang": {"O": [1.88, 2.02, 2.02, 2.06, 2.44], "species Cl": [2.69]}, "height_over_the_clean_face's_outermost_heavy_atom_ang": -0.9, "binding_energy_eV": {"r²SCAN": 21.96, "HSE06": 21.96, "PBEsol": 21.61}, "shifts": [{"from": "the substrate's own line", "eV": {"r²SCAN": -0.16, "HSE06": -0.15, "PBEsol": -0.15}, "initial-state_part_in_r²SCAN_eV": -0.28, "final-state_part_in_r²SCAN_eV": 0.12}], "in_r²SCAN": {"bader_charge_without_and_with_the_hole_e": [2.55, 2.7], "range_of_the_like_atoms'_initial-state_shifts_from_this_one_eV": [0.0, 0.31], "correction_for_the_hole's_images_already_included_eV": 2.96}}, {"line": "Hf 4f7/2", "atom": "Hf9", "which_is": "surface Hf bonded to 6 O, and to Cl of the species", "atoms_like_it_with_itself": 1, "bond_lengths_ang": {"O": [2.02, 2.06, 2.06, 2.12, 2.29, 2.32], "species Cl": [2.66]}, "height_over_the_clean_face's_outermost_heavy_atom_ang": -1.1, "binding_energy_eV": {"r²SCAN": 21.97, "HSE06": 21.94, "PBEsol": 21.63}, "shifts": [{"from": "the substrate's own line", "eV": {"r²SCAN": -0.14, "HSE06": -0.17, "PBEsol": -0.13}, "initial-state_part_in_r²SCAN_eV": -0.22, "final-state_part_in_r²SCAN_eV": 0.08}], "in_r²SCAN": {"bader_charge_without_and_with_the_hole_e": [2.62, 2.75], "correction_for_the_hole's_images_already_included_eV": 2.94}}], "agreement_of_the_functionals": {"shifts_whose_sign_they_agree_on": 8, "shifts_whose_sign_they_disagree_on": 0, "other_shifts_within_0.1_eV_of_zero_in_one_or_more": 1, "their_mean_span": "0.06 eV, or 6% of the shifts' mean size"}, "clean_face's_top_atoms'_binding_energies_in_r²SCAN_eV": ["O bonded to 2 Hf, 0.3 Å deep: 535.15", "Hf bonded to 5 O, 0.9 Å deep: 22.14", "Hf bonded to 6 O, 1.1 Å deep: 21.97", "O bonded to 3 Hf, 1.7 Å deep: 536.33", "O bonded to 4 Hf, 2.0 Å deep: 536.36", "O bonded to 4 Hf, 2.6 Å deep: 536.13"], "structure": {"about": "In Å, with z along the outward normal. The atoms with lines are numbered, and the rest of the species and the slab's nearest atoms follow.", "cell_ang": [[10.179, 0.0, 0.0], [0.0, 10.368, 0.0], [0.0, 0.0, 23.0]], "atoms": ["Ti1 0.00 0.00 0.00", "Cl2 1.61 2.18 -0.45", "Cl3 -3.53 -0.94 -0.12", "Cl4 -1.45 1.76 0.40", "Cl5 -0.24 -1.31 1.73", "Hf6 -2.76 0.74 -1.85", "O7 1.49 -0.67 -0.81", "Hf8 2.79 0.36 -2.04", "Hf9 -4.62 -2.14 -2.23", "O -0.92 -0.62 -1.37", "O 4.29 -0.69 -1.62", "O -3.96 2.09 -1.11", "O 2.00 -0.95 -3.35", "O 3.76 1.99 -2.73", "O -1.34 1.92 -2.72", "O -6.26 -3.27 -2.79", "O -3.78 -3.69 -1.17", "O -3.20 -0.88 -3.17", "O -3.69 1.60 -3.67", "Hf 0.52 -2.08 -2.26", "O -5.49 -1.33 -4.18", "O -3.52 -3.53 -3.74", "O 1.39 1.62 -3.59", "Hf 0.09 3.25 -2.36", "O 1.39 -3.47 -1.13", "Hf -2.40 -4.60 -2.11", "O -0.93 4.56 -1.39", "Hf -2.20 2.70 -4.58", "Hf -4.99 3.31 -2.24", "Hf 2.92 2.73 -4.54", "O 1.74 4.29 -3.20", "O -6.17 4.55 -1.28", "Hf -2.02 -2.34 -4.54"]}, "run_times": ["the ground state of a slab in VASP, in PBEsol and then r²SCAN and then HSE06, with its answer to a field (101 atoms): 1,714 s on 16 vCPUs (AMD EPYC).", "a core hole of a slab in VASP, in PBEsol and then r²SCAN and then HSE06, 9 runs (101 atoms): 1,104 to 1,706 s each on 16 vCPUs (AMD EPYC, Intel Xeon)."]}